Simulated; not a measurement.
{"formula": "La2Ni4SbAs3", "space_group": "P-4m2", "property": "optical response and colour of a metal", "method": {"name": "r²SCAN", "program": "dft", "known_error": "In our tests on 21 metals, its reflectance near 633 nm missed the measured one by 4 percentage points in the median, but by 19 to 28 in copper, TiN and AuAl₂, and in an earlier test by 38 in VN."}, "notes": ["The spectrum is that of independent particles, without local fields or spin–orbit coupling. The free electrons' damping isn't calculated, but taken as 0.1 eV. The transitions between bands are smeared by 0.1 eV, and their lifetimes, which would smooth peaks and dips, are left out.", "A reflectance is a flat surface's at normal incidence, and the colour is that of its mirror reflection in daylight. They and ε are means over polarisations. The film is free-standing and has that mean ε, and the sunlight is AM1.5G. The sphere is far smaller than the wavelength, and a value for a range is a mean over photon energy.", "r²SCAN misplaces the f levels of La, so the transitions from or to them are unreliable.", "The lowest plasmon is taken as the first energy at which ε₁ rises through zero with an ε₂ under 2, or under 5 if that zero is sharp. The strongest peak of energy loss can lie far higher. Over 8 eV ε₁ often grazes zero, so the plasmon can be many eV wide, and another zero could have counted. Its energy hasn't been tested against measurement."], "values": {"unscreened_plasma_energy_of_free_electrons_eV": 3.51, "least_unscreened_plasma_energy_over_polarisations_eV": 2.87, "polarisation_of_plasmon_and_onset": "across c", "lowest_plasmon_eV": 15.56, "interband_onset_eV": null, "reflectance_percent": {"450 nm": 42, "550 nm": 47, "633 nm": 46, "650 nm": 46}, "permittivity_at_633_nm": {"ε1": 3.4, "ε2": 15}, "interband_ε2": {"0.5 eV": 72, "0.75 eV": 36, "1 eV": 21, "1.25 eV": 18, "1.5 eV": 16, "2 eV": 15, "3 eV": 10, "5 eV": 7.6}, "colour_CIELAB": {"L*": 74, "a*": -3, "b*": 5, "C*": 6}, "sunlight_absorbed_by_an_opaque_piece_percent": 48, "daylight_through_a_10_nm_film_percent": 29, "width_of_hyperbolic_range_eV": 0.0, "absorption_of_a_small_sphere_in_water_um2_per_um3": {"400 to 700 nm": 17, "700 to 1350 nm": 7.7}, "mean_interband_ε2_from_800_to_2500_nm": 29}, "structure": {"cell": {"a": 4.299, "c": 9.644}, "sites": [["La", "2g", 0, 0.5, 0.2343], ["Ni", "1a", 0, 0, 0], ["Ni", "1b", 0.5, 0.5, 0], ["Ni", "2g", 0, 0.5, 0.6285], ["Sb", "1c", 0.5, 0.5, 0.5], ["As", "1d", 0, 0, 0.5], ["As", "2g", 0, 0.5, 0.8766]], "relaxed_in": "r²SCAN", "starting_structure": "a calculated one from the Alexandria database"}, "ground_state": {"method": "r²SCAN", "program": "dft", "energy_above_hull_meV_per_atom": 49, "magnetic_order": "none"}, "notes_on_the_results": {"notes": ["The free electrons' plasma energy is 3.51 eV (3.8 across c and 2.9 along c). The plasmon is given for light polarised across c, where the crystal conducts best. That polarisation's ε₁ first rises through zero at 1.70 eV, but with an ε₂ of 17 that is too damped to count as a plasmon. The lowest zero that is sharp, or has little loss, is the plasmon at 15.56 eV.", "Up to 8 eV, the mean ε₂ of the transitions between bands has local peaks of 14 at 4.0 eV and 11 at 5.8 eV. For light polarised across c, the ε₂ of the transitions between bands is already over 1 at 0.3 eV, the lowest energy that is looked at, so no onset is given. A clear window, in which it stays under 1 just above the plasmon, is looked for only where the plasmon lies under 5 eV.", "At 633 nm, by axis, ε is 0.97 + 17i across c and 8.2 + 12i along c. Depending on the polarisation, it reflects 50% across c and 39% along c, a contrast of 10 points by the unrounded values.", "The absorption of a small sphere of it in water has no strong, clear peak between 0.5 and 5 eV, but rises to 56 μm² per μm³ by 5 eV. The sphere's plasmon needs ε₁ near −3.5 and a small ε₂.", "From 4.57 eV to 5.17 eV, ε₁ is negative for one polarisation and positive for another, and that is the widest of several such stretches. But to count as hyperbolic it has to be larger in size than ε₂ in both, and no such range is 0.05 eV wide. Within that stretch it comes nearest at 4.73 eV, where ε is −1.2 + 8.5i across c and 1.0 + 7.3i along c."]}, "run_times": {"this_property": ["r²SCAN single point with independent-particle optics (10 atoms, 384 k-points, 192-point k-mesh for the optics, 175 bands, k·p interpolation between the k-points): 3.1 min on 4 vCPUs (AMD EPYC)."]}}